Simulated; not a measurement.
{"formula": "Ba2MnGaS5", "space_group": "Cmc2_1", "property": "band gap and magnetic moments under pressure", "method": {"name": "r²SCAN+rVV10, from cells of slightly less and more volume with the shape and atoms relaxed, at 0 K", "program": "dft", "known_error": "In our tests of r²SCAN on nine mostly stiff crystals without moments, the gap's dE/d ln V was on average 1.0 eV from the measured one and its dE/dP 7 meV per GPa, though a soft crystal's error per GPa can be many times that, and those tests say nothing of a magnet's slopes."}, "notes": ["The remaining notes are on the crystal's structure and ground state.", "r²SCAN+rVV10 can choose the wrong magnetic order, or give one to a crystal that really has none."], "caution": "Some of these results are doubtful; see the notes after them.", "values": {"gap_slope_with_pressure_meV_per_GPa": -25.1, "gap_slope_with_log_volume_eV": 1.14, "least_direct_gap_slope_with_log_volume_eV": 1.14, "log_moment_slope_with_log_volume": 0.13, "hydrostatic_bulk_modulus_GPa": 45.2}, "structure": {"cell": {"a": 3.966, "b": 17.611, "c": 12.545}, "sites": [["Ba", "4a", 0, 0.1197, 0], ["Ba", "4a", 0, 0.138, 0.3769], ["Mn", "4a", 0, 0.2092, 0.663], ["Ga", "4a", 0, 0.4319, 0.2528], ["S", "4a", 0, 0.0663, 0.6488], ["S", "4a", 0, 0.2913, 0.0445], ["S", "4a", 0, 0.3105, 0.313], ["S", "4a", 0, 0.3389, 0.6836], ["S", "4a", 0, 0.497, 0.8986]], "relaxed_in": "r²SCAN+rVV10", "starting_structure": "a calculated one from the Alexandria database"}, "ground_state": {"method": "r²SCAN+rVV10", "program": "dft", "energy_above_hull_meV_per_atom": 78, "band_gap_eV": 0.16, "magnetic_order": "antiferromagnetic"}, "notes_on_the_results": {"notes": ["With 1% less and more volume (steps of 0.01 in ln V), and the shape and atoms relaxed, in the same magnetic order, the pressure changes by +0.47 and −0.44 GPa, which is a bulk modulus of 45.2 GPa. Each 1% of volume changes a by 0.26%, b by 0.46% and c by 0.28%.", "The r²SCAN+rVV10 gap changes by −11 meV when squeezed and by +12 meV when stretched, so dE/d ln V is 1.14 eV and dE/dP is −25.1 meV per GPa.", "The gap stays direct, so the least direct gap has nearly the same slope.", "The integral of the spin density's size, which is 0.50 μB per atom, changes by −0.13% when squeezed and by +0.13% when stretched, so d ln m/d ln V is 0.13.", "Its elastic constants didn't settle whether the structure is mechanically stable, and these results are for it with its symmetry kept.", "The remaining notes are on the crystal's structure and ground state.", "Calculated moments can open a gap as narrow as this crystal's in one that is really a metal, as r²SCAN's do in TaSe₂, though a real gap may also be wider."]}, "run_times": {"this_property": ["r²SCAN+rVV10 relaxation in a fixed cell, 6 runs (18 atoms, 120 k-points, spin-polarised): from 40 s (1 step) to 1.8 min (6 steps) on 16 vCPUs (AMD EPYC), summing to 8.6 min.", "r²SCAN+rVV10 single point with band energies, 3 runs (18 atoms, 120 k-points, bands at 109 k-points, spin-polarised): 64 to 86 s each on 16 vCPUs (AMD EPYC), summing to 3.8 min.", "Together these used 3.3 vCPU-hours."]}}